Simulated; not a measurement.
{"series": "In through sheets with a six-atom hole (one ring)", "what_changes": "the sheet", "about": "These values are gathered from the members' own records, and the series may have further members that aren't given here. A pair of members is compared in the methods that have both. The methods disagree on it if two put it in opposite orders, each by more than any stated margin, and it's otherwise too close to tell if one is within that margin. Signs are counted likewise. A percentage is null where the mean size is within the margin. Agreement between methods doesn't show that they're right.", "quantities": [{"quantity": "the barrier for one neutral atom to pass through, from where it lands on the upper face (0 where it falls into the opening; a low one can hide a deep trap, as it leaves out the energy to get away), in eV", "methods_and_checks": ["Plane-wave PAW DFT in our DFT code, on a neutral, free-standing sheet. r²SCAN+rVV10 (in TaS₂ and NbS₂, rev-vdW-DF2) relaxed the minima and paths, which the learned potential PET-MAD-S 1.6 proposed, and the other functionals are single points at its structures. The barriers are unchecked, as we found no measured one for a metal's passage through a known opening. Against related measurements, mostly on supported sheets or bulk crystals, r²SCAN+rVV10 missed two of our marks. Taking a top under the free atom's energy plus 0.3 eV as passable, it gave 4 of 5 reported outcomes (3 of them inferred with DFT's help), but not the only one that was blocked, Au at bilayer silica. For K on graphene it gave a binding 46% (0.46 eV) stronger, and a height just over 7% lower, than those on graphite, against marks of 25% and 7%. It met our marks on 6 bond lengths in graphene's holes (1.2% off on average; 4 are EXAFS fits of N-doped carbon powders) and on adatoms' sites and magnetism (5 of 6 right, but not Co's site). The search can miss a lower path or minimum. A second one, with other random starts and twice the effort, moved 5 of 58 random cases' barriers by over 0.1 eV: one down by 0.4 eV (53%), and four up by 8 to 14%. Another learned potential led DFT to a barrier over 0.1 eV lower in 2 of 27 (by 4 to 5%), and to such a deeper minimum in 1 of 28 (by 7% of its binding). Cells about twice as large moved 10 barriers by 0.05 eV on average (1.5% of their mean, but 45% of the smallest), and their binding energies by up to 7%, though the cases that depend most on the k-mesh weren't among them. In 4 cases VASP, on the same structures, differed by up to 0.02 eV in the barrier (at most 8%) and up to 0.13 eV in the binding energy (29% of that one)."], "members": [{"member": "graphene", "note": "From above the atom relaxes as far as it does from below, so no barrier was found on the way in. What holds it back is the depth of its minimum. In r²SCAN+rVV10 the opening holds the atom 4.2 eV more tightly than the perfect sheet does, so getting away costs more than passing.", "r²SCAN+rVV10": 0.0}, {"member": "monolayer h-BN", "note": "From above the atom relaxes as far as it does from below, so no barrier was found on the way in. What holds it back is the depth of its minimum. In r²SCAN+rVV10 the opening holds the atom 4.0 eV more tightly than the perfect sheet does, so getting away costs more than passing.", "r²SCAN+rVV10": 0.0}]}, {"quantity": "the atom's binding energy in the deepest minimum that was found at the opening with the sheet's atoms in their places, from the free atom (positive where it binds), in eV", "methods_and_checks": ["Plane-wave PAW DFT in our DFT code, on a neutral, free-standing sheet. r²SCAN+rVV10 (in TaS₂ and NbS₂, rev-vdW-DF2) relaxed the minima and paths, which the learned potential PET-MAD-S 1.6 proposed, and the other functionals are single points at its structures. The barriers are unchecked, as we found no measured one for a metal's passage through a known opening. Against related measurements, mostly on supported sheets or bulk crystals, r²SCAN+rVV10 missed two of our marks. Taking a top under the free atom's energy plus 0.3 eV as passable, it gave 4 of 5 reported outcomes (3 of them inferred with DFT's help), but not the only one that was blocked, Au at bilayer silica. For K on graphene it gave a binding 46% (0.46 eV) stronger, and a height just over 7% lower, than those on graphite, against marks of 25% and 7%. It met our marks on 6 bond lengths in graphene's holes (1.2% off on average; 4 are EXAFS fits of N-doped carbon powders) and on adatoms' sites and magnetism (5 of 6 right, but not Co's site). The search can miss a lower path or minimum. A second one, with other random starts and twice the effort, moved 5 of 58 random cases' barriers by over 0.1 eV: one down by 0.4 eV (53%), and four up by 8 to 14%. Another learned potential led DFT to a barrier over 0.1 eV lower in 2 of 27 (by 4 to 5%), and to such a deeper minimum in 1 of 28 (by 7% of its binding). Cells about twice as large moved 10 barriers by 0.05 eV on average (1.5% of their mean, but 45% of the smallest), and their binding energies by up to 7%, though the cases that depend most on the k-mesh weren't among them. In 4 cases VASP, on the same structures, differed by up to 0.02 eV in the barrier (at most 8%) and up to 0.13 eV in the binding energy (29% of that one)."], "members": [{"member": "graphene", "r²SCAN+rVV10": 5.09, "HSE06+rVV10": 5.35, "rev-vdW-DF2": 5.44, "RPBE": 4.73}, {"member": "monolayer h-BN", "r²SCAN+rVV10": 4.28, "HSE06+rVV10": 4.23, "rev-vdW-DF2": 4.09, "RPBE": 3.5}], "agreement": {"margin": 0.1, "all methods": {"on_each_member's_sign": {"agree": 2, "disagree": 0}, "on_each_pair's_order": {"agree": 1, "disagree": 0}}, "HSE06+rVV10 against r²SCAN+rVV10": {"on_each_member's_sign": {"agree": 2, "disagree": 0}, "on_each_pair's_order": {"agree": 1, "disagree": 0}, "mean_difference": 0.105, "mean_absolute_difference_as_percent_of_the_mean_size": 3.3, "mean_absolute_difference_in_changes_between_members_as_percent_of_their_mean_size": 38.3}, "rev-vdW-DF2 against r²SCAN+rVV10": {"on_each_member's_sign": {"agree": 2, "disagree": 0}, "on_each_pair's_order": {"agree": 1, "disagree": 0}, "mean_difference": 0.08, "mean_absolute_difference_as_percent_of_the_mean_size": 5.8, "mean_absolute_difference_in_changes_between_members_as_percent_of_their_mean_size": 66.7}, "RPBE against r²SCAN+rVV10": {"on_each_member's_sign": {"agree": 2, "disagree": 0}, "on_each_pair's_order": {"agree": 1, "disagree": 0}, "mean_difference": -0.57, "mean_absolute_difference_as_percent_of_the_mean_size": 12.2, "mean_absolute_difference_in_changes_between_members_as_percent_of_their_mean_size": 51.9}}}]}